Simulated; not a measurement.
{"formula": "Sc2RuCu", "space_group": "P4/mmm", "property": "orbital make-up of the electronic states", "method": {"name": "r²SCAN, with Löwdin's projections of the states", "program": "our DFT code", "known_error": "In our tests on 61 crystals, our DFT code and VASP agreed within 0.05 eV on a centre and 1 point on a share nine times in ten, but another choice of orbitals often changes a share by 10 to 60% of itself, and typically moves a centre by 0.1 eV, or by 0.3 for an early metal's d and 0.7 for a metal's p."}, "notes": ["Our DFT code projects the states on free atoms' orbitals, made orthogonal by Löwdin's method, and our own script averages over energy, so counts and shares are approximate.", "A shell's centre is the mean energy of the middle 80% of its filled states, over all its element's atoms, and its marks are the means around their 10% and 90% points. Its count includes its share of the bonds, so a formally empty shell has one too.", "Energies are from the Fermi level, and states are counted down to −12 eV, or −17 for Sc 3d. A shell may have gaps between its marks, so its centre is a mean and needn't be a level. Weight in a distant band can pull a mark far out, and the centre too.", "Densities of states are of both spins, and are converged to about 5%, except beside narrow peaks and in dips. Those at the Fermi level are averaged over about 0.1 eV, so beside a steep edge they take in its tail.", "The rest of the states lies in shells that aren't named, such as most elements' outer s, or in no orbital, as between the atoms. Most metals' empty p shells aren't projected on, so their neighbours' counts and shares take in part of that weight.", "The d shell of Sc is wide enough to take in part of the neighbours' states, so its weight in the filled states and at the Fermi level can be too high."], "structure": {"cell": {"a": 4.507, "c": 3.256}, "sites": [["Sc", "2e", 0, 0.5, 0.5], ["Ru", "1a", 0, 0, 0], ["Cu", "1c", 0.5, 0.5, 0]], "relaxed_in": "r²SCAN", "starting_structure": "a calculated one from the Open Quantum Materials Database"}, "values": {"filled_shells": {"Sc 3d": {"electrons_per_atom": 1.9, "centre_eV": -2.03, "lower_mark_eV": -3.9, "upper_mark_eV": -0.4}, "Ru 4d": {"electrons_per_atom": 7.6, "centre_eV": -1.97, "lower_mark_eV": -3.3, "upper_mark_eV": -1.1}, "Cu 3d": {"electrons_per_atom": 9.7, "centre_eV": -3.46, "lower_mark_eV": -3.9, "upper_mark_eV": -2.7}}, "states_at_the_fermi_level_per_eV_per_atom": 0.51, "mean_states_per_eV_per_atom_in_ranges_from_the_fermi_level": {"−1.5 to 0 eV": 0.77, "−0.3 to 0 eV": 0.56, "0 to 0.3 eV": 0.51, "0 to 1.5 eV": 0.61}, "shares_at_the_fermi_level_percent": {"Sc 3d": 48, "Ru 4d": 15, "Cu 3d": 6, "the rest": 31}, "states_at_the_fermi_level_per_eV_per_atom_of_its_element": {"Sc 3d": 0.5, "Ru 4d": 0.3, "Cu 3d": 0.12}}, "ground_state": {"method": "r²SCAN", "program": "our DFT code", "energy_above_hull_meV_per_atom": 24, "magnetic_order": "none"}, "notes_on_the_results": {"notes": ["Within 1.5 eV of the Fermi level the density of states, per eV and atom and averaged over about 0.1 eV, is highest (1.77) at the lower end of that range. Within 1.5 eV of the Fermi level it is lowest (0.41) at −0.55 eV.", "The remaining notes are on the crystal's structure and ground state.", "The crystal lies 24 meV per atom above another structure of this formula, one from OQMD in space group P4/mmm too but with its atoms arranged differently."]}, "run_times": {"this_property": ["Our DFT code, r²SCAN single point with density of states (4 atoms, 704 k-points, 4,500-point k-mesh for the density of states): 23 s on 4 vCPUs (AMD EPYC)."]}}